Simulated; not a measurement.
{"material": "amorphous Sn₃₈Zn₃₇In₂₅ oxide", "family": "amorphous oxide semiconductors", "design": {"base": "In", "second": "Zn", "second_percent": 37, "third": "Sn", "third_percent": 38, "fourth": null, "fourth_percent": 0}, "nominal_atomic_percent": {"In": 9.98, "O": 60.08, "Sn": 15.17, "Zn": 14.77}, "method": "One cell of this glass, which learned potentials quenched from the melt and DFT then relaxed. One cell's values scatter about the glass's. Springs kept the hot anions from pairing. So fast a quench leaves more disorder than a real glass has, and the composition may really crystallise or unmix. VASP then calculated the cells in r²SCAN+rVV10 at one k-point, without spin. A cell counts as relaxed if no force is over 0.15 eV/Å. A learned potential proposes how the ions follow a strain or a field, and directions in which it slides are pinned. That can leave one cell's modulus a fifth too high. The moduli are Voigt's averages, an upper bound. Neighbours are counted within 1.32 times the cation's usual distance to its three nearest anions, and their means are over the cations. The mean bond length averages each kind of bond's median. The formation energy is from the elements' crystals and molecules, whose runs had their own cutoff and k-meshes, with no correction. The electrons' responses are plain r²SCAN's. ε∞ is from our DFT code, by perturbation theory on a 3×3×3 mesh, with the cells as VASP had relaxed them. The ions' part of κ is VASP's, with Born charges from a finite field at one k-point. The spectrum is VASP's, of independent electrons on a 3×3×3 mesh, with the empty bands raised by HSE06's shift. Tauc's line is fitted where α is 30,000 to 200,000 per cm, and no gap is given where it ends well below the cells' lowest transitions. The index is at 633 nm, from our DFT code's ε∞, with that spectrum's dispersion.", "check_against_measurements": {"summary": "Against measurements on dense films and bulk glasses of oxides and oxynitrides, this method's mean error, and its root-mean-square error in a change, were: density 1% low and 5% (45 cases); Young's modulus 18% low and 21% (29 cases); index 1% high and 3% (34 cases); dielectric constant κ 3% low and 37% (76 cases); Tauc gap 13% low and 23% (31 cases, and 1 with no value). Over amorphous materials of all sorts, they were 1% high and 2% for 50 bond lengths, and 1% high and 13% for 53 coordination numbers. No formation energy or thermal conductivity was compared. Those cases had ε∞ from VASP's finite field at one k-point, so the index and κ with our DFT code's ε∞ haven't been compared with measurements.", "properties": {"density": {"bar": "met", "least_change_taken_as_resolved": "12%"}, "Young's modulus": {"bar": "missed, with an error in a change of 21% (23% among films), against a bar of 11% and 64% for predicting no change", "least_change_taken_as_resolved": "26%"}, "refractive index": {"bar": "missed, with an error in a change of 4.1% among films, against a bar of 3.5% and 19% for predicting no change", "least_change_taken_as_resolved": "7%"}, "dielectric constant κ": {"bar": "missed, with an error in a change of 37% (45% among films), against a bar of 15% and 90% for predicting no change", "least_change_taken_as_resolved": "57%"}, "mean bond length": {"bar": "missed, with an error in a change of 2.7% among films, against a bar of 2% and 22% for predicting no change", "least_change_taken_as_resolved": "4%"}, "mean coordination number": {"bar": "missed, with an error in a change of 13% (15% among films), against a bar of 10% and 69% for predicting no change", "least_change_taken_as_resolved": "17%"}}}, "atoms_in_the_cell": {"In": 10, "O": 59, "Sn": 15, "Zn": 14}, "density_g_per_cm3": 6.451, "youngs_modulus_gpa": 106.923, "mean_coordination": 5.231, "mean_bond_length_angstrom": 2.067, "formation_energy_ev_per_atom": -1.726, "static_dielectric_constant": 15.016, "refractive_index": 2.176, "bulk_modulus_gpa": 106.119, "shear_modulus_gpa": 40.134, "electronic_dielectric_constant": 4.413, "hse06_gap_between_levels_at_gamma_ev": 1.887, "failures": [], "structure_from_the_learned_potential": {"cubic_cell_side_angstrom": 10.733, "positions_angstrom": {"In": [[10.175, 5.61, 5.596], [0.981, 10.179, 10.379], [1.885, 5.25, 3.138], [3.384, 4.417, 0.175], [1.848, 8.415, 5.538], [7.106, 8.85, 1.782], [8.676, 1.383, 0.511], [4.721, 6.562, 2.665], [8.054, 5.967, 2.977], [8.645, 4.627, 8.443]], "O": [[8.315, 5.716, 6.668], [7.697, 3.117, 7.244], [0.617, 8.439, 0.856], [8.361, 4.507, 1.535], [1.276, 3.84, 10.48], [3.44, 2.237, 4.783], [2.648, 5.262, 6.305], [5.142, 4.338, 1.526], [9.574, 3.12, 9.866], [6.71, 5.103, 9.385], [6.644, 5.996, 4.516], [2.779, 10.047, 4.7], [5.797, 7.375, 6.917], [3.921, 5.036, 3.899], [5.284, 4.685, 6.539], [2.072, 2.621, 7.278], [7.684, 9.877, 3.491], [0.597, 4.241, 4.506], [4.763, 2.124, 7.712], [8.579, 1.138, 5.071], [5.594, 0.117, 5.05], [6.229, 2.976, 4.288], [8.738, 4.185, 4.456], [0.257, 9.813, 6.055], [0.537, 1.536, 4.437], [3.026, 7.674, 7.194], [5.258, 1.432, 2.385], [3.114, 6.259, 1.313], [7.727, 10.222, 0.36], [0.083, 4.629, 7.751], [2.411, 0.447, 1.81], [4.284, 7.655, 4.403], [10.627, 0.787, 0.815], [3.301, 5.052, 8.936], [1.557, 1.327, 9.628], [7.009, 2.442, 10.488], [10.629, 9.675, 3.321], [10.415, 1.419, 7.551], [1.5, 7.232, 3.823], [7.481, 0.44, 8.262], [3.066, 10.644, 7.516], [8.951, 7.721, 1.465], [5.32, 8.387, 9.407], [1.108, 6.979, 9.577], [2.637, 3.459, 2.169], [5.235, 0.287, 9.926], [3.586, 2.184, 0.108], [0.234, 5.843, 1.9], [5.025, 9.404, 2.065], [8.465, 8.896, 6.188], [9.411, 5.802, 10.039], [7.982, 8.013, 9.218], [9.423, 7.035, 4.108], [10.712, 3.094, 1.949], [10.307, 9.322, 9.14], [8.312, 1.803, 2.57], [6.511, 6.824, 1.745], [0.388, 7.133, 6.699], [2.954, 9.469, 10.387]], "Sn": [[9.776, 7.743, 10.263], [6.753, 4.267, 0.421], [10.237, 4.527, 0.595], [4.399, 3.113, 3.285], [7.02, 4.28, 5.667], [6.802, 9.721, 9.366], [1.568, 2.088, 0.952], [10.678, 7.778, 2.644], [6.82, 1.038, 3.786], [4.278, 0.228, 0.948], [9.813, 2.65, 3.719], [9.323, 9.976, 4.774], [0.57, 2.825, 8.622], [4.359, 6.372, 5.949], [1.745, 6.084, 7.94]], "Zn": [[2.384, 7.643, 0.209], [3.534, 1.263, 8.966], [9.975, 8.68, 7.381], [7.369, 7.389, 5.852], [3.782, 3.773, 7.439], [8.612, 1.358, 7.033], [1.77, 2.961, 5.383], [4.537, 9.573, 4.048], [1.535, 0.14, 3.538], [4.204, 0.954, 6.127], [6.285, 6.861, 8.72], [1.296, 0.502, 6.926], [6.371, 2.019, 8.676], [3.736, 9.062, 8.494]]}}, "structure_relaxed_by_dft": {"cubic_cell_side_angstrom": 10.722, "positions_angstrom": {"In": [[10.166, 5.615, 5.596], [0.985, 10.167, 10.37], [1.885, 5.25, 3.15], [3.377, 4.413, 0.175], [1.859, 8.417, 5.542], [7.103, 8.829, 1.768], [8.67, 1.374, 0.492], [4.717, 6.572, 2.667], [8.048, 5.955, 2.978], [8.632, 4.617, 8.431]], "O": [[8.298, 5.715, 6.658], [7.685, 3.113, 7.231], [0.625, 8.431, 0.86], [8.355, 4.502, 1.529], [1.275, 3.839, 10.466], [3.438, 2.245, 4.781], [2.64, 5.256, 6.29], [5.133, 4.33, 1.533], [9.563, 3.107, 9.852], [6.694, 5.092, 9.371], [6.622, 6.002, 4.507], [2.79, 10.059, 4.718], [5.78, 7.393, 6.908], [3.922, 5.037, 3.901], [5.286, 4.691, 6.549], [2.074, 2.615, 7.272], [7.679, 9.862, 3.477], [0.588, 4.241, 4.509], [4.759, 2.109, 7.692], [8.577, 1.149, 5.05], [5.608, 0.118, 5.053], [6.222, 2.977, 4.279], [8.72, 4.187, 4.439], [0.252, 9.8, 6.04], [0.54, 1.54, 4.424], [3.022, 7.659, 7.2], [5.25, 1.419, 2.384], [3.112, 6.249, 1.32], [7.728, 10.2, 0.347], [0.081, 4.624, 7.734], [2.417, 0.444, 1.813], [4.253, 7.657, 4.402], [10.618, 0.782, 0.819], [3.297, 5.051, 8.926], [1.554, 1.327, 9.62], [6.999, 2.445, 10.483], [10.619, 9.668, 3.309], [10.404, 1.424, 7.529], [1.49, 7.232, 3.828], [7.475, 0.439, 8.252], [3.058, 10.616, 7.515], [8.942, 7.708, 1.454], [5.319, 8.361, 9.419], [1.1, 6.961, 9.579], [2.63, 3.455, 2.173], [5.24, 0.284, 9.908], [3.587, 2.183, 0.111], [0.234, 5.835, 1.905], [5.023, 9.376, 2.066], [8.438, 8.911, 6.187], [9.398, 5.788, 10.023], [7.989, 7.994, 9.182], [9.402, 7.047, 4.113], [10.7, 3.091, 1.952], [10.296, 9.318, 9.134], [8.3, 1.802, 2.549], [6.505, 6.798, 1.732], [0.386, 7.134, 6.701], [2.959, 9.457, 10.394]], "Sn": [[9.776, 7.727, 10.246], [6.74, 4.27, 0.424], [10.228, 4.519, 0.595], [4.394, 3.111, 3.277], [7.008, 4.277, 5.659], [6.801, 9.697, 9.342], [1.564, 2.084, 0.96], [10.663, 7.772, 2.64], [6.817, 1.039, 3.771], [4.276, 0.214, 0.941], [9.792, 2.643, 3.712], [9.31, 9.965, 4.762], [0.57, 2.821, 8.612], [4.356, 6.367, 5.943], [1.741, 6.079, 7.934]], "Zn": [[2.384, 7.632, 0.222], [3.523, 1.265, 8.955], [9.956, 8.677, 7.374], [7.364, 7.395, 5.848], [3.782, 3.762, 7.423], [8.598, 1.353, 7.019], [1.763, 2.958, 5.38], [4.547, 9.567, 4.051], [1.543, 0.137, 3.537], [4.187, 0.934, 6.111], [6.278, 6.842, 8.7], [1.296, 0.496, 6.916], [6.354, 2.012, 8.676], [3.736, 9.043, 8.495]]}}, "run_times": ["r²SCAN response to a field in our DFT code, 4 runs (98 to 100 atoms): 28 to 34 s each on one H100."]}